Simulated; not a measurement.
{"formula": "MgMnP2O7", "space_group": "C2", "property": "quasiparticle band gap", "method": {"name": "G₀W₀ from r²SCAN, without phonons or spin–orbit coupling, but for the values that name the coupling", "program": "VASP 6.6.1", "known_error": "In our tests on 16 magnetic insulators of 3d metals, G₀W₀ from r²SCAN missed the measured gap, mostly an optical one, by 0.35 eV on average and by 1.1 at worst, and was usually too narrow."}, "notes": ["The d orbitals of Mn are filled as in the ground state, but neither r²SCAN nor G₀W₀ has a U.", "Whether the gap is direct is judged in the zone of the magnetic cell, which is twice as large as the crystal's primitive cell and folds its bands.", "Excitations within a partly filled d shell can absorb light far below this gap.", "VASP gives the quasiparticle levels, in the ground state's magnetic order, and our own scripts extrapolate them in k-points and basis and interpolate them between k-points.", "The remaining notes are on the crystal's structure and ground state.", "r²SCAN+U can choose the wrong magnetic order, or give one to a crystal that really has none."], "caution": "Some of these results are doubtful; see the notes after them.", "structure": {"cell": {"a": 6.549, "b": 8.401, "c": 4.522, "beta": 102.93}, "sites": [["Mg", "2a", 0, 0, 0], ["Mn", "2a", 0, 0.3806, 0], ["P", "4c", 0.2156, 0.6793, 0.4088], ["O", "2b", 0, 0.6387, 0.5], ["O", "4c", 0.1258, 0.1858, 0.2889], ["O", "4c", 0.201, 0.8343, 0.2351], ["O", "4c", 0.2448, 0.5359, 0.2141]], "relaxed_in": "r²SCAN+U (U = 1.7 eV on Mn)", "starting_structure": "a calculated one from the Materials Project"}, "values": {"band_gap_eV": 7.32, "gap_type": "direct, or nearly so", "least_direct_gap_eV": 7.32, "numerical_error_eV": 0.2, "band_gap_with_spin_orbit_eV": 7.32, "band_gap_in_r²SCAN_eV": 3.86, "quasiparticle_weight_at_valence_top": 0.8, "quasiparticle_weight_at_conduction_bottom": 0.81}, "ground_state": {"method": "r²SCAN+U", "program": "our DFT code", "energy_above_hull_meV_per_atom": 0, "band_gap_eV": 4.63, "magnetic_order": "antiferromagnetic"}, "notes_on_the_results": {"notes": ["Other k-points, in another valley or along a flat band, lie so near an edge in energy that whether the gap is direct is too close to tell.", "By their charge within the atoms' spheres, the states at the top are 66% Mn d and 24% O p, and those at the bottom 50% Mn d. In these runs r²SCAN's own gap is 3.86 eV. The electrons' permittivity ε∞, in the RPA on r²SCAN's orbitals, is 2.7 on the finest mesh. The quasiparticles' weights Z are 0.80 at the top and 0.81 at the bottom.", "Convergence: meshes of 3 and 8 k-points, with the screening and the empty bands cut off at 100 eV, put the two edge states 7.62 eV apart. Extrapolating the mesh changes that by 0.00 eV, and extrapolating the basis by −0.31 eV. These steps are numerical, and only their sum is G₀W₀'s gap. The basis's effect was found on a coarse mesh, in the chemical cell with parallel spins, with cutoffs of up to 400 eV, and carried to these states by a fit on their orbitals. The gap's numerical error is about ±0.20 eV, mostly from the basis.", "With spin–orbit coupling and the spins along c, the gap is 7.32 eV. The shifts are those of like states in self-consistent r²SCAN+U, at the edges' k-points and others near them in energy. That run has a U of 4 eV, starts from the collinear filling of the d orbitals, and tries no other."]}, "run_times": {"this_property": ["Our DFT code, r²SCAN+U single point with band energies (22 atoms, 180 k-points, bands at 1 k-point, spin-polarised): 26 s on 16 vCPUs (Intel Xeon)."]}}